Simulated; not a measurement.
{"formula": "Ce2Te7O17Cl2", "space_group": "P2/c", "property": "refractive index and optical absorption", "method": {"name": "r²SCAN by independent particles, moved to HSE06's gap, without excitons, local fields, phonons or spin–orbit coupling", "program": "dft", "known_error": "In our tests on 54 crystals with direct gaps over 1.2 eV, it missed the refractive index measured below the gap by 3% on average, while Abbe numbers were about a quarter too high, and absorption near the edge was often only half the measured."}, "notes": ["If p, d or f levels of Te form a band edge, spin–orbit coupling mixes them, which can brighten a weak or forbidden transition, though not one that parity forbids, and can shrink the spread between polarisations. r²SCAN misplaces the f levels of Ce, so the transitions from or to them are unreliable.", "The onsets share the error of HSE06's gap. In our three tests on gaps that end in an empty f level, HSE06 without spin–orbit coupling lay 0 to 1.1 eV above the measured optical gap.", "Coordinates of k are in the reciprocal axes of the conventional cell.", "The remaining notes are on the crystal's structure and ground state.", "The gap in r²SCAN is typically 20 to 30% too narrow, by our tests.", "With spin–orbit coupling a gap in r²SCAN is usually too narrow, so it needn't be nearer the real one than the gap without."], "caution": "Some of these results are doubtful; see the notes after them.", "structure": {"cell": {"a": 9.751, "b": 5.371, "c": 20.331, "beta": 111.67}, "sites": [["Ce", "4g", 0.0058, 0.1373, 0.4091], ["Te", "2e", 0, 0.4458, 0.25], ["Te", "4g", 0.2702, 0.322, 0.5815], ["Te", "4g", 0.2918, 0.3964, 0.9114], ["Te", "4g", 0.3277, 0.0097, 0.757], ["Cl", "4g", 0.471, 0.1731, 0.0822], ["O", "2f", 0.5, 0.8121, 0.25], ["O", "4g", 0.0986, 0.2116, 0.2148], ["O", "4g", 0.1188, 0.095, 0.5331], ["O", "4g", 0.1427, 0.4314, 0.0894], ["O", "4g", 0.1431, 0.165, 0.9013], ["O", "4g", 0.1607, 0.3645, 0.3499], ["O", "4g", 0.2133, 0.1222, 0.6641], ["O", "4g", 0.229, 0.4048, 0.4788], ["O", "4g", 0.2782, 0.272, 0.8034]], "relaxed_in": "r²SCAN", "starting_structure": "a measured one from the Crystallography Open Database"}, "values": {"refractive_index_at_long_wavelengths": 2.1, "electronic_permittivity": 4.39, "refractive_index_at_589_nm": 2.2, "refractive_index_at_589_nm_by_polarisation": {"nearly perpendicular to the bc plane": 2.16, "along b": 2.21, "at 3° from c": 2.23}, "birefringence_at_long_wavelengths": 0.067, "birefringence_at_589_nm": 0.068, "abbe_number": 11, "onset_of_direct_absorption_at_1_per_μm_eV": 2.87, "onset_above_band_gap_eV": 0.12, "onset_of_direct_absorption_at_10_per_μm_eV": 3.19, "direct_absorption_at_589_nm_per_μm": 0, "efficiency_of_an_ideal_solar_cell_0.5_μm_thick_by_direct_absorption_percent": 6.2}, "ground_state": {"method": "r²SCAN", "program": "dft", "energy_above_hull_meV_per_atom": 0, "magnetic_order": "none"}, "notes_on_the_results": {"notes": ["Every transition is moved up by 1.22 eV, which makes the least direct gap 2.76 eV, as in HSE06. That is also its band gap.", "The transition across r²SCAN's least direct gap, at the zone-boundary point k = (0, 0.5, 0), is forbidden or nearly so: its Kane energy 2|p|²/m is under 0.01 eV. The first transition at that point whose mean Kane energy is 1 eV or more lies 2.35 eV higher.", "Some polarisation reaches 1 per μm at 2.83 eV, and at 2.92 eV all of them do, a spread of 0.09 eV. The first polarisation lies perpendicular to the bc plane and the last at 14° from c, 76° apart.", "Up to 10 eV, the mean ε₂, smoothed by 0.1 eV, has peaks of 2.0 at 3.4 eV and 5.3 at 6.7 eV.", "Sunlight (AM1.5G) offers 3.5 mA/cm² above the band gap of 2.76 eV, of which a film 500 nm thick on a mirror, with no reflection at its front, absorbs 2.8. With only the radiative loss of a perfect absorber with that gap, a film's efficiency would be 6.2%.", "Spin–orbit coupling, which is left out, narrows the least direct gap by 0.14 eV, and may move the onsets by as much. The Abbe number would be lower, with the edge so near to blue light.", "The remaining notes are on the crystal's structure and ground state.", "The ground state's band edges weren't searched for again with spin–orbit coupling, so its gap with that may be too wide."]}, "run_times": {"this_property": ["HSE06 single point with band energies (56 atoms, 8 k-points, bands at 4 k-points): 8.3 min on 32 vCPUs (Intel Xeon).", "r²SCAN single point with independent-particle optics (56 atoms, 18 k-points, 496 bands, k·p interpolation between the k-points): 3.7 min on 16 vCPUs (Intel Xeon).", "r²SCAN single point with independent-particle optics (56 atoms, 18 k-points, 1 k-point for the optics, 133 empty bands): 2.4 min on 16 vCPUs (Intel Xeon).", "Together these used 6.1 vCPU-hours."]}}